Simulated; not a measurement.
{"material": "amorphous Hf₀.₆Sc₀.₄O₁.₅₄N₀.₁₇ on GaN", "family": "amorphous insulators on GaN and silicon carbide", "design": {"channel": "GaN", "host": "Hf", "guest": "Sc", "share": 0.4, "nitrogen": 0.1}, "what": "one cell of amorphous Hf₀.₆Sc₀.₄O₁.₅₄N₀.₁₇", "formula": "Hf23Sc15N7O58", "method": "Quenched from the melt with the learned potential PET-MAD, which also gave the vibrations, and relaxed with its cell in r²SCAN (our DFT code). The gap with vibrations is from one snapshot, so its difference from the gap at rest is noisy. A gap is at Γ. It passes over one filled level for every 20 anions, and up to as many empty ones that are spread over fewer than ten atoms. The optical permittivity is from r²SCAN in VASP.", "check_against_measurements": {"summary": "Barriers for holes were compared with 18 photoemission values from three groups, mostly of simple oxides on GaN. A change of insulator within one group's values was 0.63 eV off, against 1.03 eV for predicting no change, but among the metal oxides alone it was hardly better than predicting no change. Barriers for electrons failed the same check (1.6 eV off, no better than no change), and oxynitrides, the interface's own dipole and the other properties are unchecked.", "properties": {"barrier for holes": {"bar": "missed, with an error in a change of 0.63 eV, where 0.5 was allowed and predicting no change gives 1.03", "least_change_taken_as_resolved": "0.65 eV"}}, "failed": {"barrier for electrons": "an error in a change of 1.63 eV, against a bar of 0.50 and 1.60 for predicting no change"}}, "known_limit": "Against 12 measured cases on GaN and SiC, ten of this method's conduction edges were within about 0.8 eV, as often high as low. MgO's was about 3 eV too low, and that of an oxide of Al and Ti 1.5 eV too high. So a change in the barrier for electrons between insulators was no better than predicting none.", "caveats": ["By our own rule, a cell is partly crystallised if its cations' strongest Bragg peak is over half a perfect crystal's. Glassy ones have 0.15 to 0.4 of it, and some lie between.", "The hybrid's gaps of these glasses can miss those of real films by about 2 eV either way. Silica's is 9.9 eV against a measured 8.9 (Afanas'ev and Stesmans, 2000), and MgO's barriers on GaN are 2.3 eV for holes and 0.1 for electrons, against a measured 1.2 and 2.8 (Supardan and colleagues, 2019)."], "quench_ps": 14.1, "partly_crystallised": false, "density_g_cm3": 7.159, "optical_permittivity_zz": 4.44, "gap_ev": {"r2scan": 3.748, "hse06": 4.779, "dielectric_dependent_pbe0": 5.318, "dielectric_dependent_pbe0_with_vibrations": 5.14}, "cations": {"Hf": {"anions_around": 6.13, "median_bond_angstrom": 2.107}, "Sc": {"anions_around": 5.867, "median_bond_angstrom": 2.101}}, "largest_force_left_ev_angstrom": 0.044, "structure_from_learned_potential": {"lattice_angstrom": [[11.029, 0.0, 0.0], [0.0, 11.029, 0.0], [0.0, 0.0, 11.029]], "sites_fractional": [["O", 0.0886, 0.1457, 0.0764], ["O", 0.4838, 0.3563, 0.5922], ["O", 0.9792, 0.8954, 0.0344], ["O", 0.233, 0.407, 0.1091], ["Hf", 0.9141, 0.0248, 0.6417], ["Sc", 0.0593, 0.7652, 0.7354], ["N", 0.9224, 0.9784, 0.4434], ["Hf", 0.6581, 0.2592, 0.5553], ["O", 0.1606, 0.9652, 0.2668], ["O", 0.3226, 0.1812, 0.2422], ["Hf", 0.2449, 0.0744, 0.1265], ["O", 0.7584, 0.6135, 0.0204], ["Sc", 0.976, 0.2911, 0.7555], ["O", 0.5542, 0.1345, 0.461], ["O", 0.6993, 0.868, 0.3973], ["Hf", 0.3478, 0.7595, 0.5244], ["Hf", 0.8276, 0.7998, 0.9873], ["Hf", 0.4259, 0.1384, 0.8463], ["O", 0.67, 0.7612, 0.8465], ["Hf", 0.6553, 0.8216, 0.6756], ["O", 0.6581, 0.448, 0.9001], ["Sc", 0.4488, 0.262, 0.3599], ["Sc", 0.2012, 0.3202, 0.2803], ["Hf", 0.7253, 0.1253, 0.8359], ["O", 0.3272, 0.9155, 0.113], ["O", 0.2928, 0.1664, 0.9682], ["O", 0.7932, 0.1684, 0.6557], ["O", 0.4873, 0.8624, 0.6001], ["N", 0.7626, 0.9789, 0.9685], ["N", 0.566, 0.1132, 0.9609], ["Sc", 0.3206, 0.8108, 0.9683], ["N", 0.2257, 0.6822, 0.3992], ["O", 0.7211, 0.6674, 0.5715], ["Hf", 0.5474, 0.4095, 0.7619], ["N", 0.3606, 0.1222, 0.6718], ["O", 0.3889, 0.6405, 0.9619], ["O", 0.6276, 0.9861, 0.757], ["O", 0.9414, 0.7129, 0.3311], ["O", 0.1137, 0.447, 0.3803], ["N", 0.2909, 0.2975, 0.4529], ["Sc", 0.2987, 0.5956, 0.782], ["Hf", 0.3502, 0.5592, 0.1357], ["Hf", 0.8376, 0.4299, 0.9822], ["Hf", 0.8391, 0.6054, 0.218], ["O", 0.7953, 0.2165, 0.4228], ["O", 0.5212, 0.5103, 0.0874], ["O", 0.211, 0.6881, 0.1207], ["Sc", 0.5789, 0.9243, 0.9299], ["O", 0.6212, 0.9921, 0.2201], ["Hf", 0.9464, 0.3364, 0.4212], ["Sc", 0.6136, 0.5475, 0.486], ["O", 0.179, 0.5026, 0.8876], ["O", 0.9492, 0.708, 0.875], ["O", 0.6566, 0.6101, 0.301], ["O", 0.8384, 0.0917, 0.1909], ["O", 0.5962, 0.2286, 0.7466], ["O", 0.8766, 0.4932, 0.3758], ["O", 0.0526, 0.1434, 0.5799], ["Sc", 0.304, 0.4991, 0.4497], ["Hf", 0.3081, 0.3058, 0.636], ["O", 0.1841, 0.7446, 0.8759], ["O", 0.3957, 0.4473, 0.287], ["O", 0.0609, 0.9417, 0.7244], ["Hf", 0.6014, 0.8031, 0.2365], ["O", 0.879, 0.4498, 0.8017], ["O", 0.3929, 0.8821, 0.3828], ["Sc", 0.0865, 0.6319, 0.9859], ["O", 0.5676, 0.2565, 0.2011], ["Hf", 0.9313, 0.0649, 0.0234], ["Sc", 0.8494, 0.7939, 0.4788], ["O", 0.7731, 0.4228, 0.1642], ["Sc", 0.8542, 0.5333, 0.6478], ["O", 0.5676, 0.7866, 0.0522], ["O", 0.2415, 0.7297, 0.6644], ["O", 0.2273, 0.9825, 0.5209], ["O", 0.7766, 0.7803, 0.171], ["Sc", 0.0527, 0.6131, 0.4253], ["O", 0.4484, 0.6129, 0.5021], ["O", 0.782, 0.2373, 0.9894], ["Hf", 0.1831, 0.3271, 0.9464], ["O", 0.2669, 0.4857, 0.6333], ["Sc", 0.1843, 0.0654, 0.6828], ["O", 0.9555, 0.3846, 0.5912], ["O", 0.9224, 0.1165, 0.8303], ["O", 0.1589, 0.2589, 0.7627], ["O", 0.0572, 0.2138, 0.3317], ["O", 0.6081, 0.3794, 0.4027], ["Hf", 0.6083, 0.4331, 0.2251], ["Hf", 0.5826, 0.6204, 0.9449], ["Sc", 0.421, 0.0182, 0.5264], ["Hf", 0.0904, 0.051, 0.4129], ["O", 0.0044, 0.3324, 0.9447], ["Hf", 0.7686, 0.0392, 0.3506], ["O", 0.6952, 0.4337, 0.623], ["O", 0.4975, 0.5852, 0.7718], ["O", 0.3997, 0.9452, 0.8749], ["O", 0.9625, 0.546, 0.0923], ["O", 0.9799, 0.6642, 0.587], ["Hf", 0.2705, 0.8073, 0.2636], ["O", 0.4288, 0.7069, 0.2253], ["Hf", 0.6645, 0.136, 0.1075], ["N", 0.8264, 0.8698, 0.6497], ["O", 0.3883, 0.3374, 0.8255]]}, "structure_after_r2scan": {"lattice_angstrom": [[11.15, -0.055, -0.019], [-0.055, 10.776, 0.066], [-0.019, 0.066, 11.208]], "sites_fractional": [["O", 0.0945, 0.1572, 0.0638], ["O", 0.4819, 0.3717, 0.5909], ["O", 0.9823, 0.9013, 0.032], ["O", 0.2329, 0.4056, 0.1067], ["Hf", 0.9089, 0.0328, 0.6313], ["Sc", 0.0664, 0.7628, 0.7383], ["N", 0.9278, 0.9745, 0.4399], ["Hf", 0.6571, 0.2569, 0.5535], ["O", 0.1602, 0.964, 0.2638], ["O", 0.321, 0.1818, 0.24], ["Hf", 0.2437, 0.0748, 0.1261], ["O", 0.7603, 0.6108, 0.0137], ["Sc", 0.9735, 0.2985, 0.7574], ["O", 0.5447, 0.1377, 0.4673], ["O", 0.7043, 0.8648, 0.385], ["Hf", 0.3382, 0.7643, 0.5273], ["Hf", 0.8352, 0.798, 0.9851], ["Hf", 0.4275, 0.1307, 0.8468], ["O", 0.6733, 0.7605, 0.8487], ["Hf", 0.6413, 0.822, 0.6803], ["O", 0.6537, 0.4413, 0.9028], ["Sc", 0.447, 0.2595, 0.3563], ["Sc", 0.2027, 0.3221, 0.2807], ["Hf", 0.7259, 0.1252, 0.8329], ["O", 0.33, 0.9179, 0.1145], ["O", 0.2981, 0.1621, 0.9678], ["O", 0.7963, 0.1811, 0.6588], ["O", 0.4798, 0.8656, 0.6012], ["N", 0.767, 0.9787, 0.9647], ["N", 0.5704, 0.1186, 0.9596], ["Sc", 0.3262, 0.8044, 0.9759], ["N", 0.2213, 0.6831, 0.4019], ["O", 0.7142, 0.6693, 0.5748], ["Hf", 0.5495, 0.4086, 0.7607], ["N", 0.3519, 0.118, 0.6775], ["O", 0.3914, 0.6293, 0.9617], ["O", 0.6167, 0.987, 0.7644], ["O", 0.9393, 0.7096, 0.3405], ["O", 0.1192, 0.4437, 0.3897], ["N", 0.2942, 0.2865, 0.4554], ["Sc", 0.3007, 0.5901, 0.7835], ["Hf", 0.3558, 0.5536, 0.1361], ["Hf", 0.836, 0.4321, 0.9812], ["Hf", 0.8479, 0.603, 0.2226], ["O", 0.7968, 0.2082, 0.4266], ["O", 0.5274, 0.5102, 0.0957], ["O", 0.2196, 0.6852, 0.1195], ["Sc", 0.584, 0.9225, 0.9365], ["O", 0.6285, 0.9895, 0.2102], ["Hf", 0.957, 0.3267, 0.4324], ["Sc", 0.6032, 0.5456, 0.4927], ["O", 0.1796, 0.4989, 0.8861], ["O", 0.9564, 0.7065, 0.875], ["O", 0.664, 0.6092, 0.3037], ["O", 0.8443, 0.0951, 0.1844], ["O", 0.5938, 0.2252, 0.7386], ["O", 0.886, 0.4792, 0.371], ["O", 0.0488, 0.1559, 0.5672], ["Sc", 0.302, 0.4999, 0.4506], ["Hf", 0.3131, 0.3065, 0.636], ["O", 0.1897, 0.747, 0.8797], ["O", 0.3878, 0.4442, 0.2898], ["O", 0.0483, 0.9415, 0.7136], ["Hf", 0.6107, 0.7969, 0.232], ["O", 0.8686, 0.4515, 0.8022], ["O", 0.3812, 0.8892, 0.3879], ["Sc", 0.0934, 0.6279, 0.9866], ["O", 0.57, 0.2549, 0.2035], ["Hf", 0.9313, 0.0735, 0.0182], ["Sc", 0.8421, 0.7923, 0.4834], ["O", 0.7754, 0.42, 0.1627], ["Sc", 0.8482, 0.5372, 0.6508], ["O", 0.5684, 0.7791, 0.0529], ["O", 0.237, 0.7274, 0.6678], ["O", 0.2199, 0.9788, 0.5263], ["O", 0.7841, 0.777, 0.1659], ["Sc", 0.0504, 0.6105, 0.4366], ["O", 0.4425, 0.6187, 0.5012], ["O", 0.7863, 0.2372, 0.9861], ["Hf", 0.178, 0.3169, 0.949], ["O", 0.2612, 0.4855, 0.6316], ["Sc", 0.1738, 0.0714, 0.681], ["O", 0.9572, 0.3968, 0.5952], ["O", 0.9225, 0.1196, 0.8267], ["O", 0.1548, 0.2563, 0.7661], ["O", 0.0593, 0.2116, 0.3268], ["O", 0.6067, 0.3782, 0.4042], ["Hf", 0.6171, 0.433, 0.229], ["Hf", 0.5849, 0.6165, 0.9449], ["Sc", 0.4114, 0.0241, 0.5295], ["Hf", 0.0941, 0.0466, 0.4099], ["O", 0.0011, 0.3401, 0.9425], ["Hf", 0.7804, 0.0356, 0.341], ["O", 0.6941, 0.4329, 0.6217], ["O", 0.5012, 0.5895, 0.7702], ["O", 0.4064, 0.9389, 0.8813], ["O", 0.9639, 0.5541, 0.0942], ["O", 0.9721, 0.6735, 0.5916], ["Hf", 0.2752, 0.8065, 0.2647], ["O", 0.4315, 0.7069, 0.229], ["Hf", 0.6665, 0.1413, 0.1046], ["N", 0.7982, 0.8923, 0.6347], ["O", 0.3913, 0.3384, 0.8201]]}, "run_times": ["r²SCAN and HSE06 on the channel's crystal in our DFT code (4 atoms): 11 s on 16 vCPUs (Intel Xeon).", "melt, quench and vibrations of the glass with PET-MAD, 6 runs (103 atoms): 2,194 to 2,253 s each on 4 vCPUs (AMD EPYC).", "r²SCAN relaxation of the glass in our DFT code, 6 runs (103 atoms): 205 to 877 s each on 16 vCPUs (AMD EPYC, Intel Xeon).", "levels of the glass in our DFT code, once with HSE06 and twice with dielectric-dependent PBE0, 6 runs (103 atoms): 494 to 737 s each on 16 vCPUs (AMD EPYC, Intel Xeon).", "melt and quench of the insulator on the channel with PET-MAD, 10 runs (285 atoms): 763 to 2,072 s each on 16 vCPUs (AMD EPYC, Intel Xeon).", "r²SCAN relaxation of the stack in our DFT code, 10 runs (375 atoms): 367 to 863 s each on 16 vCPUs (AMD EPYC, Intel Xeon)."]}